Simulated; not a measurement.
{"formula": "SmZn3P3", "space_group": "P6_3/mmc", "property": "dielectric response", "method": {"name": "r²SCAN perturbation theory, at 0 K", "program": "our DFT code", "known_error": "In our tests against measurements, in r²SCAN, electronic permittivities of main-group and closed-shell compounds were typically 4% too high (65 crystals), but no tested crystal had 4f in the core without being an oxide."}, "notes": ["The indices and the reflectance, at normal incidence, hold well below the gap and above the vibrations, and the polarisability is by Clausius and Mossotti's relation. A single permittivity is a mean over directions, and the single index and the reflectance follow from the mean electronic permittivity. The principal indices are listed lowest first, and the birefringence is their spread.", "Tensors have x along a and y in the plane of a and b, and a Born tensor is that of the atom at its site's listed position, with a row for each direction of the field. An element's sites are numbered in the structure's order.", "The listed frequencies are harmonic, at Γ and transverse, with each degenerate set given once, and a negative one is imaginary. Stability away from Γ wasn't calculated.", "The remaining notes are on the crystal's structure and ground state.", "Sm is calculated as trivalent, with its 4f electrons held in the core, so their moment and levels are left out. Its PAW file is pslibrary's, regenerated with an added f projector that was set by agreement with VASP.", "Sm's empty 4f level may really lie below the conduction band, and narrow the gap."], "caution": "Some of these results are doubtful; see the notes after them.", "structure": {"cell": {"a": 4.001, "c": 19.919}, "sites": [["Sm", "2a", 0, 0, 0], ["Zn", "2c", "1/3", "2/3", 0.25], ["Zn", "4f", "1/3", "2/3", 0.6296], ["P", "2d", "1/3", "2/3", 0.75], ["P", "4f", "1/3", "2/3", 0.087]], "relaxed_in": "r²SCAN", "starting_structure": "a calculated one from the Materials Project"}, "values": {"static_permittivity": null, "electronic_permittivity": 12.4, "ionic_permittivity": null, "refractive_index": 3.53, "principal_refractive_indices": [3.509, 3.509, 3.559], "birefringence": 0.05, "reflectance_below_the_gap": 0.312, "electronic_polarisability_Å3_per_formula_unit": 26.1, "static_permittivity_tensor": null, "electronic_permittivity_tensor": [[12.3, 0, 0], [0, 12.3, 0], [0, 0, 12.7]], "born_charges_e": [{"site": "Sm", "mean": 4.17, "tensor": [[4.38, 0, 0], [0, 4.38, 0], [0, 0, 3.75]]}, {"site": "Zn1", "mean": 1.77, "tensor": [[1.86, 0, 0], [0, 1.86, 0], [0, 0, 1.6]]}, {"site": "Zn2", "mean": 2.09, "tensor": [[1.8, 0, 0], [0, 1.8, 0], [0, 0, 2.65]]}, {"site": "P1", "mean": -2.73, "tensor": [[-2.03, 0, 0], [0, -2.03, 0], [0, 0, -4.13]]}, {"site": "P2", "mean": -3.69, "tensor": [[-3.91, 0, 0], [0, -3.91, 0], [0, 0, -3.26]]}], "infrared_active_frequencies_cm-1": [-19, 46, 98, 146, 210, 250, 338, 344], "permittivity_that_each_adds": null, "other_optical_frequencies_cm-1": [-17, 33, 54, 78, 82, 88, 102, 104, 172, 186, 250, 275, 276, 276, 276, 281, 345, 350], "highest_polar_longitudinal_frequency_cm-1": 359}, "ground_state": {"method": "r²SCAN", "program": "our DFT code", "energy_above_hull_meV_per_atom": 0, "magnetic_order_without_4f_moments": "none"}, "notes_on_the_results": {"notes": ["The least direct gap is only 1.33 eV in r²SCAN, whose gaps are usually too narrow, so the electronic permittivity and the figures that grow with it may be too large. In our tests r²SCAN's ε∞ was 7% above measurement in GaAs, but 29% in Cu₂O, whose band edge has d states.", "The static permittivity is too unsure to count as a result. A polar vibration, at 19i cm⁻¹, is too near zero to tell whether the crystal would distort, since for such a vibration a real frequency under 20 cm⁻¹ can't be told from an imaginary one. From the electrons and the real vibrations alone, the static permittivity would be 20.9 in the plane of a and b and 41.0 along c, with a mean of 27.6.", "The lowest optical vibration's kinetic energy is 62% Zn and 31% P, and the highest one's 85% P and 15% Zn.", "By site, the lowest vibration's kinetic energy is 50% Zn1, 27% P1 and 12% Zn2.", "With so narrow a gap the electronic permittivity can be far off.", "The structure's symmetry forbids piezoelectricity.", "The remaining notes are on the crystal's structure and ground state.", "In r²SCAN, a gap as narrow as this crystal's is often half the real one, or less."]}, "run_times": {"this_property": ["Our DFT code, r²SCAN DFPT Γ-point phonons, permittivity and Born charges with their ground state (14 atoms, 128 k-points, 1,296-point k-mesh for the field's response in a reduced basis): 7.2 min on 16 vCPUs (AMD EPYC).", "Our DFT code, r²SCAN DFPT Γ-point phonons with their ground state (14 atoms, 432 k-points): 6.3 min on 16 vCPUs (AMD EPYC).", "Together these used 3.6 vCPU-hours."]}}